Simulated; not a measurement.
{"formula": "YS", "space_group": "Fm-3m", "property": "relaxed structure and ground state", "method": {"name": "vdW-DF2", "program": "VASP 6.6.1", "in_general": "The crystal is relaxed with density functional theory in VASP, a plane-wave PAW code, using vdW-DF2, a nonlocal van der Waals functional, with spin. DFT starts from a learned potential's guess (PET-MAD or PET-OMat) where that lies near the starting structure, and from the starting structure too where the guess goes far. A few collinear magnetic orders are tried wherever a moment survives, and the relaxation keeps the starting symmetry unless such an order lowers it. All this is at 0 K, for perfectly ordered crystals, without zero-point energy, spin–orbit coupling or a Hubbard U. VASP gives the energies, forces and stresses, and our own optimiser moves the atoms and the cell, with the stress corrected for the finite cutoff."}, "structure": {"cell": {"a": 5.659}, "sites": [["Y", "4a", 0, 0, 0], ["S", "4b", 0.5, 0.5, 0.5]], "relaxed_in": "vdW-DF2", "starting_structure": "a measured one from the Crystallography Open Database", "before_relaxation": {"space_group": "Fm-3m", "cell": {"a": 5.487}, "sites": [["Y", "4a", 0, 0, 0], ["S", "4b", 0.5, 0.5, 0.5]]}}, "values": {"volume_Å3_per_atom": 22.65, "density_g_per_cm3": 4.43, "formation_energy_eV_per_atom": -2.076, "band_gap_eV": 0.0, "magnetic_order": "none"}, "measured": ["Measured at an unlisted temperature: a = 5.487 Å (High Temperature Science 2, 398, 1970; COD 1539528). The relaxed volume is 9.7% larger."], "notes_on_the_results": {"notes": ["Relaxed YS: space group Fm-3m, 2 atoms in the primitive cell, 22.65 Å³ per atom, 4.43 g/cm³", "Neighbours: Y has 6 S at 2.83 Å [YS₆ octahedron]. S has 6 Y at 2.83 Å.", "Formation energy: −2.076 eV per atom, from hcp Y (space group P6_3/mmc) and orthorhombic S₈ (space group Fddd).", "Magnetism: no moments. No lower state came from starting with parallel spins.", "Band gap (vdW-DF2): none, so it is a metal. The density of states at the Fermi level, averaged over about 0.1 eV, is 0.52 per eV per atom."]}, "run_times": {"this_calculation": ["VASP, vdW-DF2 single point, 3 runs (2 atoms, light settings): from 17 s (5×5×5 k-mesh, spin-polarised) to 34 s (1,024 k-points, spin-polarised) on 16 vCPUs, summing to 80 s.", "The learned potential PET-OMat, finite-difference Hessian to precondition DFT's relaxation, 2 runs (2 atoms): 6 to 7 s each on 4 vCPUs (AMD EPYC).", "VASP, vdW-DF2 relaxation, 2 runs (2 atoms): 29 s (1,024 k-points, 2 steps) and 67 s (13×13×13 k-mesh, 3 steps) on 16 vCPUs (AMD EPYC).", "VASP, vdW-DF2 single point with band energies (2 atoms, 1,024 k-points, bands at 96 k-points): 38 s on 16 vCPUs (AMD EPYC).", "Together these used 58 vCPU-minutes."]}}